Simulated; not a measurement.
{"material": "amorphous Ca₀.₉Sc₀.₁O₁.₀₅ on Si", "family": "amorphous insulators on silicon, germanium and other cubic channels", "design": {"channel": "Si", "host": "Ca", "guest": "Sc", "share": 0.1, "nitrogen": 0}, "what": "one cell of amorphous Ca₀.₉Sc₀.₁O₁.₀₅", "formula": "Ca50Sc6O59", "method": "Quenched from the melt with the learned potential PET-MAD, which also gave the vibrations, and relaxed with its cell in r²SCAN (our DFT code). The gap with vibrations is from one snapshot, so its difference from the gap at rest is noisy. A gap is at Γ. It passes over one filled level for every 20 anions, and up to as many empty ones that are spread over fewer than ten atoms. Our DFT code is version 0.2.0, and VASP is version 6.6.1, in our patched build r10. PET-MAD gives forces in two ways, as the gradient of its energy and by a quicker direct prediction, which needn't agree with it. This cell was quenched with the gradient, and the glasses in the method's own check against measurements with the direct forces. The optical permittivity is from r²SCAN in VASP.", "check_against_measurements": {"summary": "This method failed its check, against internal photoemission from one group on 12 channels and photoemission from seven groups on silicon. Between channels, a change in the insulator's conduction edge over the channel's valence edge was 0.68 eV off (root mean square), where 0.5 was allowed and predicting no change gives 0.70. A change of insulator was 0.69 eV off for electrons, against 0.64, and 0.87 for holes, against 0.92. Without silica, both were about twice as far off as predicting no change. Against internal photoemission, the conduction edges of insulators other than silica lay 0.5 eV too low on silicon, on average, and 0.5 eV too high on germanium. Barriers for holes were 0.7 eV too high on average, and Al₂O₃'s and HfO₂'s on silicon 0.9 to 2.3 eV too high. Nine of the alloy channels weren't compared, SiGe among them. The channel's gap, which the barrier for electrons subtracts, is unchecked, as are the density, the permittivity and the bonds.", "properties": {}}, "caveats": ["By our own rule, a cell is partly crystallised if its cations' strongest Bragg peak is over half a perfect crystal's. Glassy ones have 0.15 to 0.4 of it, and some lie between.", "The hybrid's gaps of these glasses can miss those of real films by about 2 eV either way. Silica's is 9.9 eV against a measured 8.9 (Afanas'ev and Stesmans, 2000)."], "quench_ps": 13.8, "partly_crystallised": false, "density_g_cm3": 3.122, "optical_permittivity_zz": 3.48, "gap_ev": {"r2scan": 3.337, "hse06": 4.32, "dielectric_dependent_pbe0": 5.368, "dielectric_dependent_pbe0_with_vibrations": 4.961}, "cations": {"Ca": {"anions_around": 5.56, "median_bond_angstrom": 2.362}, "Sc": {"anions_around": 5.333, "median_bond_angstrom": 2.074}}, "largest_force_left_ev_angstrom": 0.037, "structure_from_learned_potential": {"lattice_angstrom": [[12.189, 0.0, 0.0], [0.0, 12.189, 0.0], [0.0, 0.0, 12.189]], "sites_fractional": [["O", 0.6194, 0.3484, 0.0276], ["O", 0.6344, 0.8309, 0.2294], ["O", 0.6358, 0.1758, 0.4801], ["O", 0.9055, 0.1966, 0.211], ["Ca", 0.2293, 0.0384, 0.1895], ["O", 0.3581, 0.1848, 0.5171], ["O", 0.5137, 0.583, 0.8412], ["Ca", 0.2711, 0.033, 0.4316], ["Ca", 0.0555, 0.8585, 0.6535], ["Ca", 0.941, 0.3503, 0.4984], ["O", 0.171, 0.1657, 0.329], ["Ca", 0.1554, 0.1876, 0.7516], ["Ca", 0.9982, 0.0971, 0.3411], ["Ca", 0.4996, 0.4624, 0.161], ["Ca", 0.4132, 0.3169, 0.6342], ["O", 0.054, 0.4471, 0.3923], ["Ca", 0.6647, 0.5139, 0.9388], ["Ca", 0.881, 0.3243, 0.8355], ["Ca", 0.2505, 0.5102, 0.0427], ["Ca", 0.5014, 0.0613, 0.5542], ["O", 0.9242, 0.7353, 0.6868], ["O", 0.9169, 0.3902, 0.0265], ["O", 0.7625, 0.9329, 0.8682], ["Sc", 0.8971, 0.0673, 0.8839], ["Ca", 0.5936, 0.8022, 0.81], ["Ca", 0.2817, 0.787, 0.2048], ["O", 0.4256, 0.1658, 0.2355], ["O", 0.8087, 0.4772, 0.5499], ["O", 0.254, 0.5783, 0.8735], ["O", 0.7913, 0.6528, 0.9108], ["O", 0.3463, 0.6338, 0.1305], ["Ca", 0.5323, 0.9813, 0.2765], ["O", 0.5611, 0.8524, 0.992], ["Ca", 0.6523, 0.0158, 0.0021], ["Ca", 0.1554, 0.469, 0.7503], ["O", 0.2061, 0.1639, 0.0571], ["Ca", 0.5939, 0.5426, 0.675], ["Ca", 0.3546, 0.6516, 0.7283], ["O", 0.011, 0.1907, 0.871], ["O", 0.1206, 0.9194, 0.4897], ["Sc", 0.5949, 0.6739, 0.251], ["O", 0.3519, 0.9323, 0.2843], ["O", 0.8291, 0.4033, 0.3278], ["O", 0.141, 0.4206, 0.1529], ["Ca", 0.9506, 0.5621, 0.9594], ["Ca", 0.6272, 0.255, 0.8697], ["O", 0.2158, 0.7831, 0.6945], ["Ca", 0.4561, 0.6895, 0.9905], ["O", 0.3177, 0.3961, 0.3591], ["O", 0.5427, 0.9489, 0.7025], ["Ca", 0.2739, 0.2831, 0.1982], ["Ca", 0.4747, 0.2701, 0.3855], ["Ca", 0.7088, 0.0204, 0.7208], ["Ca", 0.3896, 0.4359, 0.8585], ["O", 0.8712, 0.1776, 0.4643], ["Ca", 0.1339, 0.0314, 0.9435], ["O", 0.5507, 0.4103, 0.5386], ["Sc", 0.0604, 0.8315, 0.3699], ["O", 0.5962, 0.3294, 0.26], ["Sc", 0.5431, 0.2156, 0.1327], ["Ca", 0.7067, 0.3119, 0.6072], ["Ca", 0.5357, 0.815, 0.5497], ["O", 0.2277, 0.8916, 0.0452], ["Ca", 0.3459, 0.9269, 0.7202], ["O", 0.3749, 0.3716, 0.0543], ["O", 0.6605, 0.713, 0.6528], ["O", 0.82, 0.9704, 0.5867], ["O", 0.3258, 0.472, 0.6592], ["O", 0.217, 0.3295, 0.8531], ["O", 0.9629, 0.988, 0.0072], ["O", 0.0739, 0.2544, 0.6009], ["Ca", 0.7148, 0.761, 0.0491], ["O", 0.5042, 0.1183, 0.9935], ["Ca", 0.8437, 0.5687, 0.7157], ["Ca", 0.9786, 0.3689, 0.2265], ["Ca", 0.1916, 0.525, 0.3035], ["Ca", 0.899, 0.8045, 0.8547], ["O", 0.1764, 0.7152, 0.3466], ["O", 0.8325, 0.9813, 0.3312], ["Ca", 0.6678, 0.4729, 0.3915], ["Ca", 0.4082, 0.5205, 0.4741], ["O", 0.2806, 0.0574, 0.8348], ["Ca", 0.8951, 0.5706, 0.3995], ["O", 0.7928, 0.1869, 0.7226], ["Ca", 0.3979, 0.9509, 0.9654], ["O", 0.5141, 0.5603, 0.3279], ["O", 0.0359, 0.7252, 0.9575], ["O", 0.7347, 0.6521, 0.3319], ["Ca", 0.7844, 0.2852, 0.0878], ["Ca", 0.1978, 0.2921, 0.4601], ["O", 0.8535, 0.826, 0.1519], ["Ca", 0.2707, 0.7823, 0.5103], ["O", 0.9775, 0.4764, 0.7979], ["O", 0.7752, 0.1575, 0.9565], ["Ca", 0.0913, 0.2993, 0.9966], ["O", 0.3757, 0.928, 0.5385], ["O", 0.6663, 0.1104, 0.1728], ["Ca", 0.9399, 0.1154, 0.6281], ["O", 0.6029, 0.6143, 0.0968], ["Ca", 0.2018, 0.7557, 0.8894], ["Sc", 0.7512, 0.0426, 0.4599], ["Sc", 0.7917, 0.8196, 0.298], ["O", 0.4682, 0.2833, 0.7959], ["Ca", 0.3495, 0.21, 0.9331], ["Ca", 0.7509, 0.2354, 0.3216], ["Ca", 0.8503, 0.0318, 0.1517], ["O", 0.616, 0.9466, 0.4465], ["O", 0.4153, 0.6803, 0.5567], ["O", 0.3902, 0.8018, 0.8515], ["Ca", 0.8065, 0.7873, 0.5664], ["O", 0.0037, 0.9919, 0.7681], ["O", 0.711, 0.4195, 0.778], ["O", 0.0759, 0.9381, 0.2493], ["O", 0.916, 0.7621, 0.4078], ["Ca", 0.0289, 0.8426, 0.0947]]}, "structure_after_r2scan": {"lattice_angstrom": [[11.97, 0.711, -0.152], [0.711, 11.932, 0.078], [-0.152, 0.078, 12.028]], "sites_fractional": [["O", 0.5987, 0.3356, 0.9974], ["O", 0.6037, 0.8745, 0.2422], ["O", 0.6012, 0.1268, 0.4832], ["O", 0.8991, 0.2002, 0.249], ["Ca", 0.1713, 0.0427, 0.1649], ["O", 0.3238, 0.2201, 0.5414], ["O", 0.5315, 0.5742, 0.8272], ["Ca", 0.2554, 0.0631, 0.4291], ["Ca", 0.0555, 0.8548, 0.6479], ["Ca", 0.9031, 0.3644, 0.4893], ["O", 0.1497, 0.1881, 0.3058], ["Ca", 0.182, 0.2044, 0.6919], ["Ca", 0.9931, 0.1132, 0.3936], ["Ca", 0.4556, 0.4845, 0.184], ["Ca", 0.3819, 0.3573, 0.6481], ["O", 0.0405, 0.4534, 0.3668], ["Ca", 0.6822, 0.4962, 0.9384], ["Ca", 0.866, 0.3069, 0.862], ["Ca", 0.2191, 0.5353, 0.0223], ["Ca", 0.4769, 0.1, 0.6215], ["O", 0.9792, 0.6892, 0.6917], ["O", 0.8529, 0.4062, 0.028], ["O", 0.7973, 0.9268, 0.9071], ["Sc", 0.9018, 0.0528, 0.9034], ["Ca", 0.5962, 0.7698, 0.8308], ["Ca", 0.2653, 0.7967, 0.2046], ["O", 0.4227, 0.1721, 0.2509], ["O", 0.8008, 0.5422, 0.5291], ["O", 0.2828, 0.5859, 0.8665], ["O", 0.8025, 0.6394, 0.9117], ["O", 0.321, 0.6286, 0.1279], ["Ca", 0.4919, 0.0003, 0.3333], ["O", 0.5673, 0.8145, 0.018], ["Ca", 0.6521, 0.9663, 0.0784], ["Ca", 0.1493, 0.5245, 0.7402], ["O", 0.2194, 0.1672, 0.0282], ["Ca", 0.6195, 0.5557, 0.6456], ["Ca", 0.3656, 0.651, 0.7178], ["O", 0.0206, 0.1739, 0.8216], ["O", 0.1122, 0.9437, 0.4767], ["Sc", 0.5733, 0.7087, 0.2211], ["O", 0.3207, 0.9409, 0.2972], ["O", 0.8103, 0.4024, 0.3237], ["O", 0.1073, 0.4261, 0.1071], ["Ca", 0.9606, 0.5338, 0.9893], ["Ca", 0.6393, 0.1805, 0.8956], ["O", 0.2344, 0.7984, 0.6715], ["Ca", 0.4397, 0.6693, 0.9827], ["O", 0.3126, 0.4177, 0.333], ["O", 0.5523, 0.9413, 0.7227], ["Ca", 0.2625, 0.2812, 0.1778], ["Ca", 0.4632, 0.2814, 0.3956], ["Ca", 0.7324, 0.9608, 0.7368], ["Ca", 0.4456, 0.4166, 0.8901], ["O", 0.8208, 0.196, 0.5106], ["Ca", 0.1479, 0.0358, 0.9121], ["O", 0.5397, 0.414, 0.529], ["Sc", 0.0604, 0.828, 0.3718], ["O", 0.5789, 0.3414, 0.2619], ["Sc", 0.5238, 0.222, 0.1335], ["Ca", 0.6706, 0.2766, 0.6399], ["Ca", 0.5644, 0.8274, 0.5651], ["O", 0.241, 0.8921, 0.0316], ["Ca", 0.3578, 0.9192, 0.7123], ["O", 0.3731, 0.3624, 0.0544], ["O", 0.7022, 0.7245, 0.6829], ["O", 0.8695, 0.9512, 0.6086], ["O", 0.2826, 0.5171, 0.6099], ["O", 0.2517, 0.3365, 0.7999], ["O", 0.0065, 0.0285, 0.037], ["O", 0.0559, 0.2287, 0.5458], ["Ca", 0.741, 0.7162, 0.0677], ["O", 0.5082, 0.0993, 0.0039], ["Ca", 0.8575, 0.5545, 0.7288], ["Ca", 0.9795, 0.3492, 0.2191], ["Ca", 0.17, 0.5448, 0.2817], ["Ca", 0.9192, 0.7701, 0.8511], ["O", 0.1976, 0.7105, 0.3667], ["O", 0.8376, 0.0023, 0.3483], ["Ca", 0.6489, 0.4862, 0.3791], ["Ca", 0.3864, 0.5536, 0.4589], ["O", 0.2912, 0.0712, 0.7975], ["Ca", 0.8789, 0.5757, 0.3592], ["O", 0.779, 0.1401, 0.7598], ["Ca", 0.4093, 0.9399, 0.9777], ["O", 0.5008, 0.6125, 0.3217], ["O", 0.0598, 0.6871, 0.981], ["O", 0.7347, 0.6744, 0.2642], ["Ca", 0.7484, 0.3067, 0.121], ["Ca", 0.1778, 0.3248, 0.4382], ["O", 0.8255, 0.8621, 0.145], ["Ca", 0.2983, 0.8116, 0.4894], ["O", 0.0025, 0.4461, 0.8295], ["O", 0.8099, 0.1684, 0.9885], ["Ca", 0.1131, 0.3082, 0.9332], ["O", 0.4024, 0.9586, 0.5256], ["O", 0.67, 0.1319, 0.1759], ["Ca", 0.9338, 0.1246, 0.6535], ["O", 0.5884, 0.5933, 0.0936], ["Ca", 0.1985, 0.7764, 0.8824], ["Sc", 0.7595, 0.0227, 0.4877], ["Sc", 0.773, 0.8422, 0.305], ["O", 0.5104, 0.2522, 0.7582], ["Ca", 0.3602, 0.1982, 0.9079], ["Ca", 0.7309, 0.219, 0.3374], ["Ca", 0.8625, 0.0568, 0.1587], ["O", 0.7008, 0.8739, 0.4626], ["O", 0.4593, 0.6877, 0.5659], ["O", 0.3964, 0.8012, 0.8517], ["Ca", 0.8354, 0.7462, 0.5595], ["O", 0.0353, 0.9119, 0.8287], ["O", 0.7403, 0.4148, 0.7496], ["O", 0.0824, 0.8938, 0.2297], ["O", 0.9199, 0.754, 0.3878], ["Ca", 0.0066, 0.8468, 0.0749]]}, "run_times": ["r²SCAN and HSE06 on the channel's crystal in our DFT code (8 atoms): 26 s on 16 vCPUs (Intel Xeon).", "melt and quench of the insulator on the channel with PET-MAD, 10 runs (227 atoms): 669 to 2,847 s each on 16 vCPUs (AMD EPYC, Intel Xeon).", "r²SCAN relaxation of the stack in our DFT code, 10 runs (227 atoms): 162 to 442 s each on 16 vCPUs (AMD EPYC, Intel Xeon).", "melt, quench and vibrations of the glass with PET-MAD, on its energy's gradient, 6 runs (115 atoms): 4,518 to 4,684 s each on 4 vCPUs (AMD EPYC).", "r²SCAN relaxation of the glass in our DFT code, 6 runs (115 atoms): 84 to 730 s each on 16 vCPUs (AMD EPYC, Intel Xeon).", "levels of the glass in our DFT code, once with HSE06 and twice with dielectric-dependent PBE0, 6 runs (115 atoms): 312 to 742 s each on 16 vCPUs (AMD EPYC, Intel Xeon)."]}